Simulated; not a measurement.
{"formula": "CrFeGe", "space_group": "P-3m1", "property": "magnetic ordering temperature, exchange couplings and magnons", "method": {"name": "r²SCAN linear response, with a classical Monte Carlo", "program": "The DFT code and UppASD 6.0.2"}, "notes": ["These values belong to the calculated collinear order, which may well not be the real one, and another order would have others.", "The spins are turned slightly, with all the electrons free to relax, and the energy is mapped on E = −Σ J e·e over pairs of unit vectors, so a positive J favours parallel spins.", "The model leaves out anisotropy, which can hold a collinear order against a small gain.", "The Curie–Weiss temperature is much rougher than an ordering temperature, and can have the wrong sign where couplings compete.", "A coupling's neighbours are the number of such pairs that an atom of its first site has, on average.", "An element's sites are numbered as they come in the structure.", "The remaining notes are on the crystal's structure and ground state.", "r²SCAN puts the magnetic metals Cr, Fe and Co too low in energy beside many of their compounds, so one that has been made can seem unstable, most of all where that element is among its competing phases.", "r²SCAN can give a metal moments that are too large, or that the real one lacks, and can choose the wrong order.", "r²SCAN's large moments on Cr made several metals' volumes over 5% too large in our tests."], "caution": "Some of these results are doubtful; see the notes after them.", "structure": {"cell": {"a": 4.147, "c": 5.168}, "sites": [["Cr", "1a", 0, 0, 0], ["Cr", "1b", 0, 0, 0.5], ["Fe", "2d", "1/3", "2/3", 0.21], ["Ge", "2d", "1/3", "2/3", 0.7394]], "relaxed_in": "r²SCAN", "starting_structure": "a calculated one from the Alexandria database"}, "values": {"curie_temperature_K": null, "mean_field_temperature_K": null, "curie_weiss_temperature_K": -359, "model_keeps_the_order": false, "magnon_bandwidth_meV": null, "mean_spins_with_what_they_induce_μB": {"Cr1": 2.58, "Cr2": 3.39, "Fe": 1.41}, "chief_couplings": [{"pair": "Cr1–Cr2", "distance_Å": 2.58, "neighbours": 2, "spins": "opposed", "J_meV": -132.2}, {"pair": "Cr1–Cr2", "distance_Å": 4.89, "neighbours": 12, "spins": "opposed", "J_meV": -5.1}, {"pair": "Cr1–Fe", "distance_Å": 2.63, "neighbours": 6, "spins": "parallel", "J_meV": -1.2}, {"pair": "Cr2–Fe", "distance_Å": 2.82, "neighbours": 6, "spins": "opposed", "J_meV": 26.4}, {"pair": "Cr2–Fe", "distance_Å": 4.38, "neighbours": 6, "spins": "opposed", "J_meV": -10.2}, {"pair": "Fe–Fe", "distance_Å": 3.23, "neighbours": 3, "spins": "parallel", "J_meV": 3.6}, {"pair": "Fe–Fe", "distance_Å": 3.84, "neighbours": 3, "spins": "parallel", "J_meV": -3.0}, {"pair": "Fe–Fe", "distance_Å": 4.15, "neighbours": 6, "spins": "parallel", "J_meV": -6.6}, {"pair": "Cr1–Cr1", "distance_Å": 4.15, "neighbours": 6, "spins": "parallel", "J_meV": 2.9}, {"pair": "Cr2–Cr2", "distance_Å": 4.15, "neighbours": 6, "spins": "parallel", "J_meV": 23.1}, {"pair": "Cr2–Cr2", "distance_Å": 5.17, "neighbours": 2, "spins": "parallel", "J_meV": 14.4}]}, "ground_state": {"method": "r²SCAN", "program": "dft", "energy_above_hull_meV_per_atom": 62, "magnetic_order": "ferrimagnetic"}, "notes_on_the_results": {"notes": ["In this calculation it is a metal.", "All of one atom's couplings add up to: Cr1 +405, Cr2 +428, Fe −36.1 meV. In such a sum each counts as positive where it favours this order. The model fades them out between 12 and 24 Å, and each sum is of the faded ones, though the chief couplings are given whole. In the model, parallel spins lie 114 meV per spin above this order, with the structure held.", "Cooled in UppASD, the model ends in a spiral or canted state, 26 meV per spin below this order. That gain is 21.4% of the cooled state's energy. In that state the Cr2–Fe pairs at 2.82 Å that are opposed in this order have a mean cosine of +0.45, and the Cr2–Fe pairs at 4.38 Å that are opposed in this order have a mean cosine of +0.45.", "In a classical Monte Carlo (UppASD) the cooled state orders at 1170 K, against 1750 K in mean field. Since that state isn't the collinear order that was calculated, neither of its temperatures is given as a value. Couplings from small turns may not hold so far from the calculated order, so they suggest only that turning some spins would lower it. In a ferrimagnet the Curie–Weiss temperature describes only the susceptibility far above the transition, and says little about the transition itself.", "The response is on a k-mesh of 1,152 points, with a smearing of 0.1 eV.", "A metal's distant couplings converge slowly. In our test on 142 metals of up to 16 atoms, by the force theorem, a k-mesh 1.5 times as fine, with the couplings faded out by 36 Å, changed the mean-field temperature by a median 1%. It changed those stiffnesses and magnon speeds that we would give as values by a median 3%, and one in ten by over 14%, and it reversed the order's stability against small turns in 9 of the metals."]}, "run_times": {"this_property": ["r²SCAN single point (6 atoms, 243 k-points, spin-polarised, light settings): 5 s on 4 vCPUs (AMD EPYC).", "r²SCAN single point with exchange couplings (6 atoms, 1,152 k-points, spin-polarised): 19 min on 4 vCPUs (Intel Xeon).", "UppASD, classical Heisenberg Monte Carlo temperature scan with the model's ground state (4 spins and 6,071 couplings per cell, supercells of some thousands of spins): 16 min on 4 vCPUs (AMD EPYC).", "Together these used 2.4 vCPU-hours."]}}